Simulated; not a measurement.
{"formula": "PbI2", "space_group": "R-3m", "property": "effective masses", "method": {"name": "r²SCAN+rVV10 without spin–orbit coupling or phonons, as the bare bands' conductivity masses, averaged over each edge's carriers at 300 K", "program": "The DFT code and BoltzTraP2 26.3.1", "known_error": "Without spin–orbit coupling, masses in compounds of Tl, Pb, Bi, Po or At can be far off, and in our tests on two lead chalcogenides were about four times the measured ones or more."}, "notes": ["A carrier's mass is the harmonic mean over directions.", "The distance to the next band is the least at one k-point, among the states within 0.1 eV of the edge.", "Spin–orbit coupling on its heavy atoms can change the masses markedly.", "The remaining notes are on the crystal's structure and ground state.", "Without spin–orbit coupling, the gap in r²SCAN+rVV10 of a halide of Tl or Pb is typically about 10% too narrow.", "With spin–orbit coupling a gap in r²SCAN+rVV10 is usually too narrow, so it needn't be nearer the real one than the gap without."], "values": {"electron_mass_mₑ": 0.39, "electron_masses_by_direction_mₑ": {"in the ab plane": 0.27, "along c": 2.1}, "electron_density_of_states_mass_mₑ": 0.49, "effective_density_of_conduction_states_at_300_K_per_cm3": 8.7e+18, "conduction_bottom_at": "Γ", "distance_to_the_next_conduction_band_eV": 0.01, "hole_mass_mₑ": 1.1, "hole_masses_by_direction_mₑ": {"in the ab plane": 1.3, "along c": 0.81}, "hole_density_of_states_mass_mₑ": 1.1, "effective_density_of_valence_states_at_300_K_per_cm3": 2.7e+19, "valence_top_at": "Γ", "distance_to_the_next_valence_band_eV": 0.3}, "structure": {"cell": {"a": 4.56, "c": 42.418}, "sites": [["Pb", "3a", 0, 0, 0], ["Pb", "3b", 0, 0, 0.5], ["I", "6c", 0, 0, 0.1223], ["I", "6c", 0, 0, 0.289]], "relaxed_in": "r²SCAN+rVV10", "starting_structure": "a measured one from the Crystallography Open Database"}, "ground_state": {"method": "r²SCAN+rVV10", "program": "dft", "energy_above_hull_meV_per_atom": 0, "magnetic_order": "none"}, "run_times": {"this_property": ["r²SCAN+rVV10 single point with band energies (6 atoms, 49 k-points, bands at 30 k-points): 9 s on 4 vCPUs (AMD EPYC).", "r²SCAN+rVV10 single point with band energies, 5 runs (6 atoms, 49 k-points): from 7 s (bands at 258 k-points) to 10 s (bands at 320 k-points) on 16 vCPUs (AMD EPYC), summing to 42 s.", "BoltzTraP2, band interpolation and Boltzmann transport (6 atoms, 4 bands, 555 irreducible k-points): 21 s on 4 vCPUs (AMD EPYC).", "Together these used 13 vCPU-minutes."]}}